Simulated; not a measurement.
{"formula": "TeCl4", "space_group": "C2/c", "property": "relaxed structure and ground state", "method": {"name": "HSEsol", "program": "dft", "in_general": "The crystal is relaxed with density functional theory in a plane-wave PAW code, using HSEsol, a hybrid of PBEsol with a quarter of exact exchange at short range, with spin. DFT starts from a learned potential's guess (PET-MAD or PET-OMat) where that lies near the starting structure, and from the starting structure too where the guess goes far. A few collinear magnetic orders are tried wherever a moment survives, and the relaxation keeps the starting symmetry unless such an order lowers it. All this is at 0 K, for perfectly ordered crystals, without zero-point energy, spin–orbit coupling, a Hubbard U or long-range dispersion forces. Here r²SCAN relaxes each crystal first and searches its magnetic orders. HSEsol then relaxes it again on a coarser k-mesh, and its energy is corrected to the usual mesh by the change that r²SCAN shows between the two. In HSE06, where we tested it, that leaves an error of about 2 meV per atom in an insulator, and up to 20 in a metal. Where both functionals give a crystal no moments and a gap of over 0.15 eV, and r²SCAN shows that the coarser mesh displaces its structure, that is corrected in the same way.", "caveats": ["HSEsol keeps HSE06's screening length, which HSE06's authors chose partly by its agreement with 13 solids' measured band gaps, and this crystal may have been among them."]}, "values": {"volume_Å3_per_atom": 34.01, "density_g_per_cm3": 2.63, "formation_energy_eV_per_atom": -0.648, "band_gap_eV": 4.03, "least_direct_gap_eV": 4.07, "magnetic_order": "none"}, "structure": {"cell": {"a": 17.808, "b": 10.667, "c": 15.973, "beta": 116.28}, "sites": [["Te", "8f", 0.0011, 0.2355, 0.3847], ["Te", "8f", 0.1338, 0.481, 0.8147], ["Cl", "8f", 0.0006, 0.4934, 0.8725], ["Cl", "8f", 0.0014, 0.0182, 0.3754], ["Cl", "8f", 0.1046, 0.2426, 0.0684], ["Cl", "8f", 0.1086, 0.2437, 0.5349], ["Cl", "8f", 0.1234, 0.2484, 0.3103], ["Cl", "8f", 0.1255, 0.2634, 0.8092], ["Cl", "8f", 0.2311, 0.491, 0.7551], ["Cl", "8f", 0.2333, 0.4867, 0.9697]], "relaxed_in": "HSEsol", "starting_structure": "a measured one from the Crystallography Open Database", "before_relaxation": {"space_group": "C2/c", "cell": {"a": 17.076, "b": 10.404, "c": 15.252, "beta": 116.82}, "sites": [["Te", "8f", 0.0026, 0.233, 0.3911], ["Te", "8f", 0.1421, 0.4726, 0.819], ["Cl", "8f", 0.0004, 0.4872, 0.8784], ["Cl", "8f", 0.0009, 0.0115, 0.3774], ["Cl", "8f", 0.1064, 0.2408, 0.0585], ["Cl", "8f", 0.1166, 0.2384, 0.5472], ["Cl", "8f", 0.1334, 0.2482, 0.3156], ["Cl", "8f", 0.1339, 0.2503, 0.8107], ["Cl", "8f", 0.2426, 0.4855, 0.7566], ["Cl", "8f", 0.2451, 0.4745, 0.9826]]}}, "measured": ["Measured at an unlisted temperature: a = 17.076 Å, b = 10.404 Å, c = 15.252 Å and β = 116.82° (Buss and Krebs, Inorganic Chemistry 10, 2795, 1971; COD 4344202). The relaxed volume is 12.5% larger. In the measured cell, the relaxed fractional coordinates put every atom within 0.25 Å of its measured place."], "notes_on_the_results": {"notes": ["Relaxed TeCl₄: space group C2/c, 40 atoms in the primitive cell, 34.01 Å³ per atom, 2.63 g/cm³", "Neighbours: Te1 and Te2 have 6 Cl (3 at 2.31 to 2.33 and 3 at 2.89 to 2.92 Å) [TeCl₃ trigonal pyramid]. Cl1 and Cl5 have 3 Te at 2.89 to 2.92 Å. Cl2, Cl3, Cl4, Cl6, Cl7 and Cl8 have 1 Te at 2.31 to 2.33 Å.", "The strongest bonds, judged by their lengths, form separate Te₄Cl₁₆ groups, and the shortest contact between those is Cl–Cl at 3.90 Å.", "Formation energy: −0.648 eV per atom, from trigonal Te (space group P3_121) and Cl₂ molecules.", "Magnetism: no moments.", "r²SCAN had relaxed the crystal to 32.04 Å³ per atom.", "Band gap (HSEsol): 4.03 eV, indirect, from a point near k = (0.76, 0, −0.32) to the zone-boundary point k = (0.5, 0.5, 0). The least direct gap is 4.07 eV, at the zone-boundary point k = (0.5, 0.5, 0). On this structure r²SCAN's gap is 3.48 eV, and its least direct gap is 3.53 eV. Here k is in the reciprocal axes of the conventional cell."]}, "run_times": {"this_calculation": ["The learned potential PET-MAD, first guess at the structure, which DFT may not use (40 atoms): 17 s on 4 vCPUs (AMD EPYC).", "r²SCAN single point, 2 runs (40 atoms): 15 s (15 k-points, spin-polarised) and 20 s (45 k-points) on 16 vCPUs (AMD EPYC).", "r²SCAN single point (40 atoms, 3 k-points): 12 s on 4 vCPUs (AMD EPYC).", "r²SCAN relaxation, 2 runs (40 atoms): 17 s (45 k-points, 2 steps) and 34 s (15 k-points, 9 steps) on 16 vCPUs (AMD EPYC).", "HSEsol relaxation (40 atoms, 3 k-points, 13 steps): 30 min on 32 vCPUs (Intel Xeon).", "r²SCAN single point with band energies, 3 runs (40 atoms, 15 k-points): from 21 s (bands at 15 k-points) to 31 s (bands at 31 k-points) on 16 vCPUs (AMD EPYC), summing to 79 s.", "HSEsol single point with band energies (40 atoms, 4 k-points, bands at 2 k-points): 5.7 min on 32 vCPUs (Intel Xeon).", "Together these used 20 vCPU-hours."]}}